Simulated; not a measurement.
{"formula": "Zr5CN4", "space_group": "R-3m", "property": "surface energy and work function", "of": {"face": "(1 0 -1 10)", "termination": "Zr5CN4, with Zr5CN4 at 2.31 Å beneath it as cut"}, "method": {"name": "r²SCAN on a slab", "program": "dft", "known_error": "In our r²SCAN tests, work functions were 0.2 eV too low on average and up to 0.7 (37 faces of 16 crystals), and five elements' mean surface energies within 21% of measurement; compounds' are untested."}, "notes": ["The surface stress is rough: in our test on one face of a metal, it went from 0.8 to 1.9 N/m with the mesh and the thickness.", "The cut breaks 37.6 Zr–Zr (3.23 to 3.29 Å), 15.0 Zr–N (2.29 to 2.35 Å) and 3.8 Zr–C (2.30 Å) bonds per nm², for the two new faces together.", "The slab is bare and stoichiometric. A learned potential (PET-OMat) chose its cut and starting positions, from which r²SCAN relaxed it. A reconstruction may have been missed, and no other thickness was tried.", "The remaining notes are on the crystal's structure and ground state.", "Another structure of this formula, one from Alexandria in space group I4/m, lies 13 meV per atom below the crystal."], "values": {"surface_energy_J_per_m2": 1.61, "work_function_eV": 2.34, "tensile_surface_stress_averaged_over_directions_N_per_m": 3.5, "outer_atoms_move_out_from_slab_middle_A": {"N": 0.02, "Zr": {"least": -0.16, "greatest": -0.04}, "C": 0.06}}, "structure": {"cell": {"a": 3.266, "c": 39.857}, "sites": [["Zr", "3a", 0, 0, 0], ["Zr", "6c", 0, 0, 0.1998], ["Zr", "6c", 0, 0, 0.3992], ["C", "3b", 0, 0, 0.5], ["N", "6c", 0, 0, 0.0984], ["N", "6c", 0, 0, 0.2999]], "relaxed_in": "r²SCAN", "starting_structure": "a calculated one, made by putting other elements into a structure from the Materials Project or the Crystallography Open Database and relaxing it with the learned potential PET-OMat", "slab": {"atoms": 50, "thickness_A": 11.5, "surface_cell": {"a": 3.27, "b": 16.29, "gamma": 90.0}}}, "ground_state": {"method": "r²SCAN", "program": "dft", "energy_above_hull_meV_per_atom": 16, "magnetic_order": "none"}, "run_times": {"this_property": ["The learned potential PET-OMat, first guess at the structure, which DFT may not use (10 atoms): 8 s on 4 vCPUs (AMD EPYC).", "The learned potential PET-OMat, screening and relaxations of candidate slabs, 3 runs (at most 112 atoms): from 23 s (1 face) to 3.0 min (14 faces) on 16 vCPUs, summing to 4.2 min.", "r²SCAN relaxation in a fixed cell (50 atoms, 36 k-points, cell with vacuum, 6 steps): 4 s on one H100 GPU.", "r²SCAN single point (50 atoms, 68 k-points, cell with vacuum): 68 s on 16 vCPUs (Intel Xeon).", "r²SCAN single point (10 atoms, 1,972 k-points): 4 s on one H100 GPU.", "r²SCAN relaxation in a fixed cell, 4 runs (cell with vacuum): from 11 s (10 atoms, 144 k-points, 5 steps) to 2.4 min (80 atoms, 24 k-points, 7 steps) on 16 vCPUs (AMD EPYC), summing to 4.1 min.", "r²SCAN single point (10 atoms, 289 k-points, cell with vacuum): 17 s on 4 vCPUs (AMD EPYC).", "r²SCAN single point, 7 runs: from 13 s (20 atoms, 170 k-points, cell with vacuum) to 2.0 min (80 atoms, 51 k-points, cell with vacuum) on 16 vCPUs (AMD EPYC), summing to 6.4 min.", "Together these used 4.3 vCPU-hours and 9 s of an H100.", "These runs were for 5 cuts of its faces together."]}}